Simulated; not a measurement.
{"formula": "NaCu4O(PO4)2Cl", "space_group": "P2_1/c", "property": "electric field gradients and quadrupole couplings", "method": {"name": "r²SCAN+U (U = 3 eV on Cu)", "program": "dft", "known_error": "In our tests on 74 crystals, none a known magnet or with a U, 83 quadrupole couplings lay typically 10% from the measured ones, but small ones can be far off, and in four salts with nearly degenerate d orbitals Fe's Mössbauer splittings were mostly 1.6 to 3 times too large."}, "notes": ["The gradients are for atoms at rest. Vzz is the tensor's principal value of largest size. A coupling is the size of eQVzz/h, for the isotope's tabulated quadrupole moment Q (Stone, IAEA, INDC(NDS)-0833, 2021). A site's number counts its element's sites in the structure's order.", "The remaining notes are on the crystal's structure and ground state.", "In our tests on ten oxides and oxychlorides of divalent Cu, the gap in r²SCAN with a U missed measured ones by 0.4 eV on average, and was from 1.0 too narrow to 0.4 too wide.", "r²SCAN+U can choose the wrong magnetic order, or give one to a crystal that really has none."], "caution": "Some of these results are doubtful; see the notes after them.", "structure": {"cell": {"a": 8.434, "b": 6.403, "c": 16.52, "beta": 109.58}, "sites": [["Na", "4e", 0.3443, -0.0008, 0.3267], ["Cu", "2a", 0, 0, 0], ["Cu", "2c", 0, 0, 0.5], ["Cu", "4e", 0.1048, 0.2423, 0.664], ["Cu", "4e", 0.3036, 0.0038, 0.8473], ["Cu", "4e", 0.3275, 0.2464, 0.0534], ["P", "4e", 0.0356, 0.7451, 0.1901], ["P", "4e", 0.3835, 0.7361, 0.5159], ["O", "4e", 0.0168, 0.5539, 0.1315], ["O", "4e", 0.0599, 0.557, 0.6443], ["O", "4e", 0.0968, 0.2483, 0.5471], ["O", "4e", 0.1314, 0.2285, 0.7871], ["O", "4e", 0.1767, 0.7163, 0.2766], ["O", "4e", 0.2643, 0.5518, 0.512], ["O", "4e", 0.2972, 0.5566, 0.0174], ["O", "4e", 0.4319, 0.7194, 0.431], ["O", "4e", 0.4495, 0.2205, 0.9093], ["Cl", "4e", 0.4126, 0.2205, 0.7111]], "relaxed_in": "r²SCAN+U (U = 3 eV on Cu)", "starting_structure": "a calculated one from the Materials Project"}, "values": {"sites": {"Na": {"Vzz_1e21_V_per_m2": -1.62, "asymmetry": 0.24, "isotope": "23Na", "quadrupole_coupling_size_MHz": 4.07, "highest_NQR_line_MHz": 2.06}, "Cu1": {"Vzz_1e21_V_per_m2": 15.6, "asymmetry": 0.33, "Vzz_axis": "towards a neighbouring O", "isotope": "63Cu", "quadrupole_coupling_size_MHz": 82.7, "highest_NQR_line_MHz": 42.1}, "Cu2": {"Vzz_1e21_V_per_m2": -11.5, "asymmetry": 0.88, "Vzz_axis": "at 86° to its shortest bond (to O)", "isotope": "63Cu", "quadrupole_coupling_size_MHz": 61.3, "highest_NQR_line_MHz": 34.4}, "Cu3": {"Vzz_1e21_V_per_m2": 17.8, "asymmetry": 0.71, "Vzz_axis": "along c (towards a neighbouring O)", "isotope": "63Cu", "quadrupole_coupling_size_MHz": 94.6, "highest_NQR_line_MHz": 51.1}, "Cu4": {"Vzz_1e21_V_per_m2": -14.5, "asymmetry": 0.13, "Vzz_axis": "at 86° to its shortest bond (to O)", "isotope": "63Cu", "quadrupole_coupling_size_MHz": 77.3, "highest_NQR_line_MHz": 38.8}, "Cu5": {"Vzz_1e21_V_per_m2": 17.9, "asymmetry": 0.69, "Vzz_axis": "towards a neighbouring O", "isotope": "63Cu", "quadrupole_coupling_size_MHz": 95.3, "highest_NQR_line_MHz": 51.3}, "P1": {"Vzz_1e21_V_per_m2": 1.94, "asymmetry": 0.63}, "P2": {"Vzz_1e21_V_per_m2": 2.28, "asymmetry": 0.78}, "O1": {"Vzz_1e21_V_per_m2": 9.24, "asymmetry": 0.64, "isotope": "17O", "quadrupole_coupling_size_MHz": 5.72, "highest_NQR_line_MHz": 1.61}, "O2": {"Vzz_1e21_V_per_m2": 9.35, "asymmetry": 0.51, "isotope": "17O", "quadrupole_coupling_size_MHz": 5.79, "highest_NQR_line_MHz": 1.66}, "O3": {"Vzz_1e21_V_per_m2": -0.86, "asymmetry": 1.0, "isotope": "17O", "quadrupole_coupling_size_MHz": 0.534, "highest_NQR_line_MHz": 0.141}, "O4": {"Vzz_1e21_V_per_m2": -8.34, "asymmetry": 0.97, "isotope": "17O", "quadrupole_coupling_size_MHz": 5.16, "highest_NQR_line_MHz": 1.37}, "O5": {"Vzz_1e21_V_per_m2": 10.3, "asymmetry": 0.28, "isotope": "17O", "quadrupole_coupling_size_MHz": 6.36, "highest_NQR_line_MHz": 1.88}, "O6": {"Vzz_1e21_V_per_m2": 8.97, "asymmetry": 0.61, "isotope": "17O", "quadrupole_coupling_size_MHz": 5.55, "highest_NQR_line_MHz": 1.57}, "O7": {"Vzz_1e21_V_per_m2": 9.63, "asymmetry": 0.37, "isotope": "17O", "quadrupole_coupling_size_MHz": 5.96, "highest_NQR_line_MHz": 1.74}, "O8": {"Vzz_1e21_V_per_m2": -8.84, "asymmetry": 0.79, "isotope": "17O", "quadrupole_coupling_size_MHz": 5.47, "highest_NQR_line_MHz": 1.5}, "O9": {"Vzz_1e21_V_per_m2": 10.3, "asymmetry": 0.32, "isotope": "17O", "quadrupole_coupling_size_MHz": 6.35, "highest_NQR_line_MHz": 1.87}, "Cl": {"Vzz_1e21_V_per_m2": -5.96, "asymmetry": 0.25, "isotope": "35Cl", "quadrupole_coupling_size_MHz": 11.8, "highest_NQR_line_MHz": 5.95}}}, "ground_state": {"method": "r²SCAN+U", "program": "dft", "energy_above_hull_meV_per_atom": 0, "magnetic_order": "antiferromagnetic"}, "notes_on_the_results": {"notes": ["By Löwdin's projections, Cu1's d orbitals hold 9.23 electrons, and dxy + dx²−y² − (dxz + dyz)/2 − dz² is +0.71, with z along the axis of Vzz; Cu3's d orbitals hold 9.26 electrons, and dxy + dx²−y² − (dxz + dyz)/2 − dz² is +0.61, with z along the axis of Vzz; Cu5's d orbitals hold 9.26 electrons, and dxy + dx²−y² − (dxz + dyz)/2 − dz² is +0.62, with z along the axis of Vzz. These counts move charge from anions to cations, so they compare only between sites with like neighbours, and to about 0.03 electron. A positive imbalance makes Vzz more positive, but uneven p orbitals, which aren't counted, often outweigh it.", "The gradients are those of the magnetic state, whose order, uneven filling of the orbitals or slight distortion can give a site a gradient or an asymmetry that the structure's symmetry forbids. Where it makes a site's atoms differ, the largest is given. Vzz runs from −0.86 to −0.71 at O3. An NQR line leaves out the hyperfine field of that order, which would split it.", "Where the asymmetry is near 1, Vzz's sign and axis say little.", "The remaining notes are on the crystal's structure and ground state.", "In its magnetic order, a distortion shifts atoms by up to 0.02 Å, which is averaged out in the structure that is given.", "The electrons with a U may settle in several states, and this is the lowest that a search found in this cell."]}, "run_times": {"this_property": ["r²SCAN+U single point with electric field gradients (68 atoms, 48 k-points, spin-polarised): 21 min on 16 vCPUs (Intel Xeon).", "r²SCAN+U single point (68 atoms, 48 k-points, spin-polarised): 20 min on 16 vCPUs (Intel Xeon).", "Together these used 11 vCPU-hours."]}}